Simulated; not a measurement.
{"molecule": "MoMeCl2", "what": "The cross section and rate for the ionisation of dichloro(methyl)molybdenum by electrons, with its polarisability, in the gas", "formula": "CH3Cl2Mo", "ligands": {"Me": "methyl"}, "about": "Each species is calculated as one molecule in vacuum, in its lowest form found. Molecules are chosen to fill series, and some have never been made.", "series": ["The ions of MMeCl2, in the gas", "The ions of MoCl2X, in the gas", "The ions of MoMeX2, in the gas", "The ions of MoMe₃₋ₙClₙ, in the gas", "The ions of MoMeClₙ, in the gas"], "method": {"structure": "The lowest form found of the neutral, a quartet, from starts that the learned potential OrbMol-v2 proposed. It was relaxed in ωB97X-D3(BJ), in PySCF.", "cross_section": "The binary-encounter-Bethe (BEB) model of Kim and Rudd (Phys. Rev. A 50, 3954), a formula with no fitted constant, on the binding and kinetic energies of Hartree–Fock orbitals from PySCF 2.15.1. Those are in def2-TZVP. The level with the largest share (86%) of the orbital that ωB97X-D3(BJ)'s ion lacks is moved to ωB97M-V's vertical ionisation energy, as is any that lies above that, and the others keep Hartree–Fock's energies, which are often too deep. The rates depend strongly on those levels, so they're rougher than the peak. It's the total over all the ions that a collision gives, but leaves out excitation followed by autoionisation. Orbitals of like energies are listed together. Atoms beyond Ne have that basis uncontracted, and SBKJC core potentials, after Huo and Kim (Chem. Phys. Lett. 319, 576). Ionisation from those cores is left out.", "on_G₀W₀'s_levels": "The same sum, on ωB97X-D3(BJ)'s orbitals in that basis, with their binding energies from PySCF's G₀W₀ (density-fitted, by analytic continuation), and with no level moved. Each estimates a band of the photoelectron spectrum, without spin–orbit coupling, though beyond about 20 eV a real band often breaks up into satellites. Levels that DFT puts deeper than 40 eV only keep DFT's energies, and are marked so. A level's make-up is Löwdin's, in the free atoms' orbitals. Each spin has levels of its own, which only roughly stand for the ion's multiplets.", "dipole_and_polarisability": "ωB97M-V without its VV10 term, in PySCF, with all electrons in x2c-TZVPPall and diffuse functions. The polarisability is the electronic part alone, from the dipole in small static fields."}, "checks_against_measurements": ["On 1 measured peak cross section of a transition metal's compound, BEB on Hartree–Fock's levels is off by 0.30 Å² (2.0%), but that is too few to judge. BEB on G₀W₀'s levels is off by 9.7%.", "The rates, and the cross sections away from the peak, aren't checked.", "On 23 measured first photoelectron bands of transition metals' compounds (mostly closed shells), G₀W₀ is off by a mean of 0.25 eV (2.6%) and at most 0.7 eV, which passes the limit of 5% that was set beforehand. Their deeper levels aren't checked.", "On 16 measured polarisabilities (of hydrides, halides, three metallocenes and OsO4), ωB97M-V is off by a mean of 0.31 Å³ (3.6%), which passes the limit of 6% that was set beforehand, as do its trends. It had no case like this one, so this counts as unchecked."], "vertical_ionisation_energy_eV": {"ωB97M-V": 8.69, "PBE0-D3(BJ)": 8.58, "r²SCAN-D4": 8.36, "B2GP-PLYP-D3(BJ)": 8.5, "CCSD(T)": 8.57}, "Hartree–Fock_orbitals_[binding_eV,kinetic_eV,electrons]": [[10.6, 44.1, 1, "moved to the ionisation energy"], [10.8, 36.7, 1], [11.4, 45.5, 1], [12.1, 33.2, 2], [12.5, 22.9, 3], [12.7, 22.5, 1], [13.2, 25.1, 1], [13.5, 31.0, 2], [13.7, 27.7, 2], [14.4, 25.1, 1], [14.6, 35.9, 1], [14.9, 30.4, 1], [15.8, 25.5, 3], [16.2, 27.8, 1], [25.8, 33.9, 2], [29.0, 15.8, 4], [47.7, 51.6, 1], [49.9, 50.0, 2], [54.4, 49.9, 2], [55.6, 49.5, 1], [81.2, 33.2, 1], [85.5, 32.6, 1], [305.6, 435.9, 2]], "BEB_cross_section_Å²": {"10 eV": 0.0994, "12 eV": 0.332, "15 eV": 1.76, "20 eV": 5.1, "30 eV": 9.44, "50 eV": 12.9, "70 eV": 13.5, "100 eV": 13.1, "200 eV": 10.3, "500 eV": 6.04, "1000 eV": 3.65}, "its_peak": {"eV": 72, "Å²": 13.5}, "BEB_rate_coefficient_for_Maxwellian_electrons_m³_per_s": {"kT = 2 eV": {"value": 2.9e-16, "with_the_methods'_highest_and_lowest_ionisation_energies": [2.9e-16, 3.2e-16]}, "kT = 3 eV": {"value": 2.5e-15, "with_the_methods'_highest_and_lowest_ionisation_energies": [2.5e-15, 2.6e-15]}, "kT = 5 eV": {"value": 1.8e-14, "with_the_methods'_highest_and_lowest_ionisation_energies": [1.8e-14, 1.8e-14]}, "kT = 10 eV": {"value": 9.4e-14, "with_the_methods'_highest_and_lowest_ionisation_energies": [9.4e-14, 9.5e-14]}}, "on_G₀W₀'s_levels": {"G₀W₀_levels_[binding_eV,kinetic_eV,electrons,make-up]": [[8.7, 49.6, 1, "61% Mo 4d, 37% Cl 3p"], [9.2, 42.0, 1, "67% Mo 4d"], [9.2, 51.6, 1, "78% Mo 4d"], [11.0, 33.0, 1, "53% C 2p, 27% Cl 3p"], [11.2, 33.1, 1, "40% Cl 3p, 39% C 2p"], [11.9, 23.3, 4, "94% Cl 3p"], [12.3, 25.4, 2, "76% Cl 3p"], [12.6, 28.8, 2, "59% Cl 3p, 30% Mo 4d"], [12.9, 28.7, 2, "76% Cl 3p"], [13.4, 26.2, 1, "80% Cl 3p"], [13.7, 28.6, 1, "72% Cl 3p, 22% Mo 4d"], [14.8, 26.2, 4, "55% C 2p, 34% H 1s"], [22.5, 34.7, 2, "52% C 2s, 40% H 1s"], [24.5, 15.9, 4, "91% Cl 3s"], [44.1, 51.0, 1, "100% Mo 4p", "DFT's"], [45.6, 49.9, 2, "98% Mo 4p", "DFT's"], [47.5, 50.0, 3, "98% Mo 4p", "DFT's"], [72.5, 33.2, 1, "98% Mo 4s", "DFT's"], [74.4, 33.1, 1, "98% Mo 4s", "DFT's"], [279.7, 435.5, 2, "99% C 1s", "DFT's"]], "BEB_cross_section_Å²": {"10 eV": 0.187, "12 eV": 0.708, "15 eV": 2.89, "20 eV": 6.78, "30 eV": 11.6, "50 eV": 15.2, "70 eV": 15.8, "100 eV": 15.1, "200 eV": 11.7, "500 eV": 6.78, "1000 eV": 4.08}, "its_peak": {"eV": 68, "Å²": 15.8}, "BEB_rate_coefficient_for_Maxwellian_electrons_m³_per_s": {"kT = 2 eV": 4.9e-16, "kT = 3 eV": 3.8e-15, "kT = 5 eV": 2.4e-14, "kT = 10 eV": 1.2e-13}, "agreement": "Its first level, at 8.71 eV, is within 1% of ωB97M-V's vertical ionisation energy without its spin–orbit shift. Its peak is 16% above that on Hartree–Fock's levels, and its rate at kT = 3 eV is 52% above theirs."}, "in_ωB97M-V": {"dipole_moment_D": 2.13, "mean_polarisability_Å³": 12.6}, "atoms_in_ωB97X-D3(BJ)_Å": "Mo 0.000 0.000 0.000; C 0.164 -0.058 -2.068; H -0.840 0.078 -2.489; H 0.839 0.701 -2.472; H 0.521 -1.057 -2.351; Cl -1.499 1.473 0.821; Cl 1.648 -1.047 1.130", "run_times": ["ωB97X-D3(BJ) relaxations of a neutral species, with its vibrations, and its single points in four functionals and with spin–orbit coupling, and its ions at that structure, its Hartree–Fock orbitals and its dipole in small fields, in PySCF (7 atoms): 1,158 s on 4 vCPUs (Intel Xeon).", "ωB97X-D3(BJ) single points of a neutral and its cation, with the neutral's Hartree–Fock orbitals and G0W0 levels, in PySCF (7 atoms): 85 s on 4 vCPUs (Intel Xeon)."]}